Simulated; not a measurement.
{"formula": "La2Rh3PdSn4", "space_group": "P-4m2", "property": "Bader charges", "method": {"name": "r²SCAN, with Bader's analysis of the density", "program": "our DFT code", "known_error": "In our tests on over 100 crystals, our DFT code's and VASP's mean charges of an element differed by 0.01 e in the median, and by about 0.3 e at most, in perchlorates, where our DFT code's match a calculation with all the electrons."}, "notes": ["Sites are numbered by element in the order of the structure's list, and are given only where an element's atoms differ by 0.05 e or more.", "A Bader charge is not an oxidation state: in a salt it's usually smaller, and in an alloy it also counts how the atoms share the space.", "Our own script averages the atoms' charges, and gives any maximum of the density on a bond between two like atoms of a non-metal or metalloid to those atoms.", "Electrons between the atoms, as in an electride, count as an atom's unless the density has a maximum there.", "The values leave out spin–orbit coupling."], "structure": {"cell": {"a": 4.59, "c": 10.497}, "sites": [["La", "2g", 0, 0.5, 0.2484], ["Rh", "1a", 0, 0, 0], ["Rh", "2g", 0, 0.5, 0.6279], ["Pd", "1b", 0.5, 0.5, 0], ["Sn", "1c", 0.5, 0.5, 0.5], ["Sn", "1d", 0, 0, 0.5], ["Sn", "2g", 0, 0.5, 0.8732]], "relaxed_in": "r²SCAN", "starting_structure": "a calculated one from the Alexandria database"}, "values": {"mean_charges_e": {"La": 1.61, "Rh": -1.07, "Pd": -0.76, "Sn": 0.19}, "charges_of_unlike_sites_e": {"Rh1": -0.87, "Rh2": -1.17}, "mean_basin_volumes_Å3": {"La": 22.9, "Rh": 22.9, "Pd": 21.4, "Sn": 21.3}}, "ground_state": {"method": "r²SCAN", "program": "our DFT code", "energy_above_hull_meV_per_atom": 14, "magnetic_order": "none"}, "run_times": {"this_property": ["Our DFT code, r²SCAN single point with Bader charges (10 atoms, 384 k-points): 44 s on 4 vCPUs (AMD EPYC)."]}}